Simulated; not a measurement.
{"formula": "ScCu2Sn2", "space_group": "I4/mmm", "property": "plasma frequency and Fermi velocity", "method": {"name": "r²SCAN", "program": "The DFT code and BoltzTraP2 26.3.1", "known_error": "In our tests on 28 metals, its plasma frequencies missed the measured ones by 13% in the median and were mostly too high, most of all in the magnets Fe and FeSn, at 1.7 and 2.6 times the measured."}, "notes": ["BoltzTraP2 interpolated the bands from 1237 irreducible k-points. The sums over the Fermi surface are at 300 K, without spin–orbit coupling. The plasma frequency is Drude's, unscreened. All electrons are taken to have one mean free path λ, which isn't calculated. Correlations that make electrons heavier are left out.", "The remaining notes are on the crystal's structure and ground state.", "r²SCAN puts grey tin, the reference for Sn, about 0.1 eV per atom too far below white tin, the metal (against the real difference in Mehl et al., arXiv:2010.07168). So a metal's formation energy can be about 0.1 eV too high for each Sn atom, as our fit to measured intermetallics also finds, with a wide scatter. That changes its energy above the hull only where elemental Sn is a competing phase."], "structure": {"cell": {"a": 4.086, "c": 11.596}, "sites": [["Sc", "2a", 0, 0, 0], ["Cu", "4d", 0, 0.5, 0.25], ["Sn", "4e", 0, 0, 0.3825]], "relaxed_in": "r²SCAN", "starting_structure": "a guess, made by putting other elements into a known structure and scaling its cell"}, "values": {"plasma_frequency_eV": 4.19, "rms_fermi_velocity_1e5_m_per_s": 6.94, "resistivity_times_mean_free_path_1e-16_ohm_m2": 20.6, "lowest_plasma_frequency_eV": 4.18, "highest_plasma_frequency_eV": 4.2, "resistivity_times_mean_free_path_along_best_axis_1e-16_ohm_m2": 18.2, "resistivity_times_mean_free_path_along_worst_axis_1e-16_ohm_m2": 22.0}, "ground_state": {"method": "r²SCAN", "program": "dft", "energy_above_hull_meV_per_atom": 201, "magnetic_order": "none"}, "notes_on_the_results": {"notes": ["The plasma frequency is 4.18 eV in the ab plane and 4.20 along c, with a root mean square of 4.19. On their own k-mesh, these sums have 0.27 states per eV and atom at the Fermi level.", "The resistivity times λ is 22.0 × 10⁻¹⁶ Ω m² in the ab plane and 18.2 along c, with a harmonic mean of 20.6."]}, "run_times": {"this_property": ["r²SCAN single point with band energies, 5 runs (5 atoms, 512 k-points): from 9 s (bands at 87 k-points) to 19 s (bands at 320 k-points) on 4 vCPUs (AMD EPYC), summing to 71 s.", "r²SCAN single point with band energies, 2 runs (5 atoms, 512 k-points): 11 s (bands at 525 k-points) and 11 s (bands at 1,237 k-points) on 16 vCPUs (AMD EPYC).", "BoltzTraP2, band interpolation and Boltzmann transport, 4 runs (5 atoms, 3 bands): from 6 s (87 irreducible k-points) to 13 s (1,237 irreducible k-points) on 4 vCPUs (AMD EPYC), summing to 33 s.", "Together these used 13 vCPU-minutes."]}}